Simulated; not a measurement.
{"formula": "FeCoSi", "space_group": "P-62m", "property": "magnetocrystalline anisotropy and orbital moments", "method": {"name": "r²SCAN with spin–orbit coupling, in the projected form, by second variation, summed by tetrahedra, without the spins' canting", "program": "dft", "known_error": "On 20 ferromagnetic metals in our tests, given their measured structures and orders, it had the measured easy direction for 16 and the anisotropy constant within a factor of two for 10, but another order can reverse its sign. r²SCAN has no unique form for spins that can tilt. On 60 random magnets with small cells, in the DFT code but with smearing, older PAW data and coarser k-meshes, the spin–orbit part in its multicollinear form, which we trust less, differed from the projected form's by a median of 21%, and had the other sign for 6."}, "notes": ["The anisotropy field is 2K/M, the magnetic hardness is √(K/μ₀M²), and the bound on the energy product is for a coercivity as large as that field.", "The anisotropy is for 0 K, and includes the dipolar energy. We haven't tested the orbital moments against measurements.", "An element's sites are numbered as they come in the structure.", "The remaining notes are on the crystal's structure and ground state.", "r²SCAN puts the magnetic metals Cr, Fe and Co too low in energy beside many of their compounds, so one that has been made can seem unstable, most of all where that element is among its competing phases.", "r²SCAN can give a metal moments that are too large, or that the real one lacks, and can choose the wrong order."], "values": {"anisotropy_constant_MJ_per_m3": 0.71, "anisotropy_energy_meV_per_magnetic_atom": 0.075, "easy_axis": "c", "direction_is_clear_of_the_k_point_error": true, "anisotropy_field_T": 1.7, "magnetic_hardness_parameter": 0.89, "bound_on_the_energy_product_kJ_per_m3": 222, "spin_magnetisation_T": 1.06, "orbital_moments_μB": {"spins along c": {"Fe": 0.062, "Co": 0.033}, "spins along a": {"Fe": 0.044, "Co": 0.031}}}, "structure": {"cell": {"a": 5.916, "c": 3.375}, "sites": [["Fe", "3f", 0.4139, 0, 0], ["Co", "3g", 0.7457, 0, 0.5], ["Si", "1a", 0, 0, 0], ["Si", "2d", "1/3", "2/3", 0.5]], "relaxed_in": "r²SCAN", "starting_structure": "a calculated one from the Open Quantum Materials Database"}, "ground_state": {"method": "r²SCAN", "program": "dft", "energy_above_hull_meV_per_atom": 109, "magnetic_order": "ferromagnetic"}, "notes_on_the_results": {"notes": ["Spin–orbit coupling is added to the collinear state by second variation. In r²SCAN the spin moments within atomic spheres are Fe 2.56, Co 0.78, Si1 −0.05, Si2 −0.07 μB. The magnetic atoms are taken to be those of Fe and Co.", "The easy axis is c. Spins at right angles to it, along a, cost 0.075 meV per magnetic atom more, so K = 0.71 MJ/m³, to within about 0.04 from the k-points and how they are summed.", "In meV per magnetic atom, the energy along a less that along c is made of +0.085 from spin–orbit coupling in second variation with smearing, −0.009 from removing the smearing and −0.001 from the dipolar fields between the atoms (without a sample's shape). Half the change in each element's spin–orbit energy is Fe +0.041, Co +0.042, Si +0.000. That splits what two elements cause together equally between them, and would add up to the first part if second order were exact.", "Orbital moments are means over a site's atoms, projected on orthogonalised (Löwdin) atomic orbitals, in second variation, and positive where parallel to the atom's spin.", "The dipolar part is summed over the spin density of the run without spin–orbit coupling. It leaves out each atom's field on itself, taking an atom to be all the points that lie nearest to it.", "In its projected form, r²SCAN sees the spin density only along the direction that is being tested, so a tilt of the spins away from that direction has no exchange field. Symmetry lets the spins cant when they lie along some of these directions. The projected form leaves out the energy of that canting, which can exceed the whole anisotropy, and reverse its sign.", "The finest k-mesh has 4,312 points. The directions' energies are summed on it by tetrahedra, which have no smearing but converge more slowly with the k-mesh. The density, the spin and orbital moments and the elements' shares have a Gaussian smearing of 0.1 eV. The PAW data and the cutoff, of 561 eV, are the defaults of the DFT code."]}, "run_times": {"this_property": ["r²SCAN single point (9 atoms, 539 k-points, spin-polarised): 39 s on 4 vCPUs (Intel Xeon).", "NumPy and SciPy, dipolar sum over the spin density: 6 s on 4 vCPUs (Intel Xeon).", "r²SCAN single point with force-theorem magnetic anisotropy, continued from the converged state (9 atoms, 539 k-points, 4,312-point k-mesh for the non-self-consistent bands, spin-polarised): 5.7 min on 4 vCPUs (Intel Xeon).", "Together these used 26 vCPU-minutes."]}}